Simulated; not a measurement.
{"formula": "Na4BiSb3Te8", "space_group": "R-3m", "property": "Bader charges", "method": {"name": "r²SCAN+rVV10, with Bader's analysis of the density", "program": "our DFT code", "known_error": "In our tests on over 100 crystals, our DFT code's and VASP's mean charges of an element differed by 0.01 e in the median, and by about 0.3 e at most, in perchlorates, where our DFT code's match a calculation with all the electrons."}, "notes": ["A Bader charge is not an oxidation state: in a salt it's usually smaller, and in an alloy it also counts how the atoms share the space.", "Our own script averages the atoms' charges, and gives any maximum of the density on a bond between two like atoms of a non-metal or metalloid to those atoms.", "The values leave out spin–orbit coupling.", "The remaining notes are on the crystal's structure and ground state.", "Without spin–orbit coupling, the gap in r²SCAN+rVV10 of a compound of Pb, Bi or Po can be far wider than the real one, as it is in PbTe and Bi₂Te₃.", "With spin–orbit coupling a gap in r²SCAN+rVV10 is usually too narrow, so it needn't be nearer the real one than the gap without."], "values": {"mean_charges_e": {"Na": 0.84, "Bi": 0.88, "Sb": 0.73, "Te": -0.8}, "mean_basin_volumes_Å3": {"Na": 10.3, "Bi": 26.0, "Sb": 25.0, "Te": 45.0}}, "structure": {"cell": {"a": 8.792, "c": 22.501}, "sites": [["Na", "3a", 0, 0, 0], ["Na", "9e", 0.5, 0, 0], ["Bi", "3b", 0, 0, 0.5], ["Sb", "9d", 0.5, 0, 0.5], ["Te", "6c", 0, 0, 0.2446], ["Te", "18h", 0.1641, 0.8359, 0.0878]], "relaxed_in": "r²SCAN+rVV10", "starting_structure": "a calculated one from the Alexandria database"}, "ground_state": {"method": "r²SCAN+rVV10", "program": "our DFT code", "energy_above_hull_meV_per_atom": 1, "magnetic_order": "none"}, "run_times": {"this_property": ["Our DFT code, r²SCAN+rVV10 single point with Bader charges (16 atoms, 108 k-points): 18 s on 16 vCPUs (Intel Xeon)."]}}